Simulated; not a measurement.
{"film": "amorphous InGaZnO₄", "defect": "two H in an oxygen vacancy", "method": "Plane-wave PAW DFT in VASP 6.6.1, with the potentials In_d, Ga_d_GW, Zn, O and H, at 450 eV, in a periodic amorphous cell of about 72 metal atoms, made self-consistent at the one k-point (¼, ¼, ¼). Each run begins with a rough one in PBEsol, which in a charged cell gives a BRMIX warning, as it starts from neutral atoms. Every run is a single point at a structure that r²SCAN relaxed in our DFT code, in a cell that a learned potential had quenched. A defect's structure is a minimum from a search about one site. It needn't be the lowest there, nor its charge the stable one. The cell has one defect for about 100 O, and a uniform background cancels any charge. Its O are matched to the perfect film's by the least movement, which also names any vacant site, and a distance from the defect is from the nearest of that site and its H. r²SCAN and LAK are meta-GGAs, and HSE06 is a screened hybrid. A quadrupole coupling, as NMR sees it, is C_Q = eQV_zz/h, where V_zz is the largest principal value in size of the electric field gradient at the nucleus, with the atoms at rest and no spin. η is that tensor's asymmetry, from 0 to 1, and near 1 the sign of C_Q means little. Q is 2.85783 for ²H, −25.58 for ¹⁷O, 772 for ¹¹⁵In, 107 for ⁷¹Ga and 122 for ⁶⁷Zn, in mb (Pyykkö, Mol. Phys. 116, 1328, 2018), the last good to 8%. The cores are frozen, so their polarisation is left out. The atoms described are any H, any hydroxyl's O, the nearest metal to any H on metal and, where electrons are trapped, the nearby metal or pair of metals whose spheres gain most s electrons in r²SCAN. Beside an H, those must also match the metals that hold the electrons in our DFT code. If that leaves no O or no metal, the most changed one is added, which is that within 4 Å whose 1s level the defect moves most, up or down. In, Ga and Zn count as bonded to O within 2.65, 2.35 and 2.5 Å, and to H within 2.45, 2.2 and 2.25, and H to O within 1.3.", "film's_making": "The film is modelled by 8 cubic, periodic and stoichiometric cells of 168 atoms, with no surface and no hydrogen of their own. A learned potential cooled each from a melt, at 10 K/ps from 1,900 to 700 K, at no pressure. r²SCAN relaxed the cells to zero pressure, though a cube keeps a shear stress of about 1 GPa, and aged them: it put a vacancy (neutral, and +2) or a proton at each O, or a hydride beside each metal atom, relaxed, undid that and relaxed again, and kept any form that was over 0.04 eV lower with no O–O or metal–metal bond. A wider search can still find lower ones. A sputtered or ALD film isn't made so, and its structure may differ.", "known_errors": "Against PySCF's r²SCAN with all electrons in 11 small molecules, the gradients at In, Ga and Zn were on average 10 to 12% too small with the usual potentials, and 2 to 4% with semicore ones, which free the next s and p shells. With either they were about 4% too small at O, and 3% too large at H. In four cells of amorphous InGaZnO₄, semicore potentials raised In's by 10%, Ga's by 9% and Zn's by 4%. No value here is corrected for that. In five defects' cells with the usual potentials, a cutoff of 600 eV or four k-points moved an element's in r²SCAN by under 1% on average. No larger cell was tried, and no second code has repeated a film.", "lab_check": "Against seven measured couplings of Zn, Ga and O in crystalline oxides and hydroxides, r²SCAN's median miss was 20%, which misses our bar of 15%, LAK's 20% and HSE06's 18%. r²SCAN's were 20 to 26% too small at three Ga, 43% at the one Zn, and up to 17% too large at three O. With semicore potentials, which we tried afterwards, its median miss was 18%. We found none at In or H, or in a film.", "series": "Quadrupole couplings: pairs of H in oxygen vacancies in amorphous InGaZnO₄", "cell": {"name": "cell 1, site 81", "atoms_with_no_defect": "In24 Ga24 Zn24 O96", "side_Å": 12.93, "film's_density_g/cm³": 5.84}, "charge": "0", "hydrogen_is": "two H on metals", "metals_about_the_vacant_site_in_the_perfect_film": "InGa2", "atoms_within_4_Å_of_the_defect_or_described_below,_by_their_numbers_in_this_cell,_xyz_in_Å": "the vacant site: 0.72 -0.10 -0.19; H 167: 0.00 0.00 0.00; H 168: 1.69 -1.30 -0.57; Ga 43: -0.59 -0.94 1.13; In 0: 3.11 -0.35 -0.40; Ga 44: -0.01 1.75 -0.51; Zn 61: 0.78 -2.87 -0.93; O 135: 1.15 1.17 -1.89; O 102: -0.71 1.89 1.38; O 155: 2.10 -3.53 0.48; O 116: 0.00 -1.91 -2.50; O 100: -0.78 -2.60 0.33; O 80: -2.70 -0.71 -0.92; O 85: 0.54 -1.33 2.57; Zn 67: 0.33 0.04 -3.13; O 74: -2.34 -0.77 1.70; O 147: -1.64 2.15 -1.31; O 140: 2.36 -3.27 -2.75; O 129: 3.87 -0.74 -2.60; O 141: 4.62 -1.72 0.48; O 154: 3.28 0.15 1.77; Zn 70: 1.45 -3.10 2.26; O 99: 1.00 3.30 -0.40; O 157: 3.76 1.62 -0.55; Ga 26: -3.12 1.03 -1.32; Ga 41: 4.08 -2.55 -2.89; Zn 51: 1.93 -0.09 3.16; In 19: 4.08 -4.06 0.20; In 18: -2.07 -1.70 -2.68; O 109: 0.50 -4.88 -1.40; In 8: 2.56 2.87 -1.91; Ga 30: -3.44 -1.81 0.52; Zn 65: -0.47 1.71 3.50; Ga 28: 4.38 -1.49 2.36; In 2: 0.99 -2.59 -4.29", "nuclei": [{"nucleus": "²H of atom 167", "is": "an H on metal", "neighbours_(and_how_many_O_each_metal_has)": "Ga at 1.59 Å (3 O), Ga at 1.82 Å (4 O); nearest O at 2.44 and 2.50 Å; H at 2.21 Å", "C_Q_MHz": {"r²SCAN": 0.091, "LAK": 0.094, "HSE06": 0.093}, "η": {"r²SCAN": 0.12, "LAK": 0.13, "HSE06": 0.11}}, {"nucleus": "²H of atom 168", "is": "an H on metal", "neighbours_(and_how_many_O_each_metal_has)": "In at 1.72 Å (4 O), Zn at 1.84 Å (5 O); nearest O at 2.50 and 2.63 Å; H at 2.21 Å", "C_Q_MHz": {"r²SCAN": 0.084, "LAK": 0.087, "HSE06": 0.087}, "η": {"r²SCAN": 0.09, "LAK": 0.09, "HSE06": 0.1}}, {"nucleus": "¹⁷O of atom 135", "is": "the most changed O within 4 Å", "neighbours_(and_how_many_O_each_metal_has)": "Zn at 1.87 Å (4 O), Ga at 1.89 Å (4 O), In at 2.21 Å (6 O)", "from_the_defect_Å": 2.16, "in_the_perfect_film": "Zn at 1.84 Å (4 O), Ga at 1.91 Å (5 O), In at 2.15 Å (6 O)", "moved_from_there_Å": 0.63, "in_the_perfect_film_in_r²SCAN": {"C_Q_MHz": 4.85, "η": 0.65}, "C_Q_MHz": {"r²SCAN": 4.29, "LAK": 3.97, "HSE06": 4.43}, "η": {"r²SCAN": 0.13, "LAK": 0.17, "HSE06": 0.12}}, {"nucleus": "⁷¹Ga of atom 43", "is": "the nearest metal to an H on metal", "neighbours": "O at 1.85, 1.85 and 1.87 Å; H at 1.59 Å; nearest metal Ga at 3.03 Å", "from_the_defect_Å": 1.59, "in_the_perfect_film": "O at 1.89, 1.89, 1.93, 2.06 and 2.07 Å; nearest metal Zn at 2.92 Å", "moved_from_there_Å": 0.42, "in_the_perfect_film_in_r²SCAN": {"C_Q_MHz": -21.0, "η": 0.8}, "C_Q_MHz": {"r²SCAN": -9.4, "LAK": -9.3, "HSE06": -9.1}, "η": {"r²SCAN": 0.29, "LAK": 0.32, "HSE06": 0.31}}, {"nucleus": "¹¹⁵In of atom 0", "is": "the nearest metal to an H on metal", "neighbours": "O at 2.08, 2.22, 2.23 and 2.36 Å; H at 1.72 Å; nearest metal Zn at 2.93 Å", "from_the_defect_Å": 1.72, "in_the_perfect_film": "O at 2.15, 2.20, 2.20, 2.22, 2.28 and 2.28 Å; nearest metal Zn at 3.05 Å", "moved_from_there_Å": 0.27, "in_the_perfect_film_in_r²SCAN": {"C_Q_MHz": -135, "η": 0.27}, "C_Q_MHz": {"r²SCAN": -430, "LAK": -426, "HSE06": -451}, "η": {"r²SCAN": 0.28, "LAK": 0.28, "HSE06": 0.28}}], "other_atoms_within_4_Å": {"columns": "the atom (and its neighbours), its distance from the defect in Å, C_Q in MHz in the perfect film in r²SCAN, the same here in r²SCAN, LAK and HSE06, and η here in r²SCAN", "rows": ["Ga 44 (4 O and 1 H, was 5 O) 1.82 -8.8 15.8 15.8 16.7 0.31", "Zn 61 (5 O and 1 H, was 5 O) 1.84 -17.1 -15.2 -15.6 -15.9 0.28", "O 102 (In2GaZn, was In2Ga2) 2.44 3.49 4.38 4.23 4.43 0.71", "O 155 (InZn3, was In2Zn2) 2.50 -1.79 2.65 2.49 2.71 0.39", "O 116 (In2Zn2) 2.63 1.78 1.73 1.56 1.86 0.50", "O 100 (Ga2Zn, was Ga2Zn2) 2.74 -3.17 3.55 3.38 3.68 0.41", "O 80 (InGa2) 2.94 5.17 5.74 5.45 5.90 0.30", "O 85 (InGaZn2) 2.95 -1.69 -2.44 -2.38 -2.52 0.44", "Zn 67 (4 O) 2.96 -27.5 -25.0 -25.2 -26.2 0.74", "O 74 (Ga3) 3.00 5.37 5.10 4.79 5.31 0.44", "O 147 (Ga2Zn) 3.01 5.11 4.85 4.53 5.00 0.29", "O 140 (InGa2Zn) 3.01 3.98 3.79 3.64 3.92 0.77", "O 129 (In2GaZn) 3.03 4.51 4.60 4.34 4.81 0.19", "O 141 (In3Ga) 3.15 3.44 2.60 2.44 2.74 0.34", "O 154 (In2GaZn) 3.19 -1.67 -1.71 -1.67 -1.80 0.61", "Zn 70 (4 O) 3.36 26.4 21.5 22.0 21.9 0.74", "O 99 (In2Ga) 3.42 4.11 3.84 3.50 4.14 0.59", "O 157 (In3Zn) 3.51 -1.92 -3.04 -2.98 -3.17 0.52", "Ga 26 (4 O) 3.54 -7.4 12.0 11.9 12.4 0.48", "Ga 41 (4 O) 3.55 -8.0 -5.6 -5.5 -5.8 0.69", "Zn 51 (4 O) 3.56 23.1 20.9 21.4 21.3 0.65", "In 19 (7 O, was 6 O) 3.73 167 90 92 95 0.84", "In 18 (5 O) 3.79 -261 -181 -179 -191 0.56", "O 109 (InGaZn2) 3.85 -1.80 -2.28 -2.08 -2.47 0.53", "In 8 (6 O) 3.89 -133 -142 -139 -151 0.87", "Ga 30 (5 O) 3.92 19.7 20.2 20.4 20.8 0.18", "Zn 65 (4 O) 3.93 25.0 27.8 28.3 28.4 0.67", "Ga 28 (5 O) 3.99 17.1 16.7 17.0 17.3 0.97", "In 2 (5 O) 4.00 236 -182 -179 -194 0.95"]}, "run_times": ["r²SCAN ground state, with core levels and field gradients, in VASP, 2 runs (168 to 169 atoms): 577 to 919 s each on 16 vCPUs (AMD EPYC).", "LAK ground state, with core levels and field gradients, in VASP (169 atoms): 687 s on 16 vCPUs (AMD EPYC).", "HSE06 ground state, with core levels and field gradients, in VASP (169 atoms): 3,444 s on 16 vCPUs (Intel Xeon)."]}